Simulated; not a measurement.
{"formula": "Sr2As2O7", "space_group": "C2/m", "property": "lattice thermal conductivity", "of": {"temperature_K": 300}, "method": {"name": "harmonic phonons by finite displacements in r²SCAN", "program": "Our DFT code for the forces and phonopy 4.13 for the interpolation, with our own scripts for the force constants and sums", "known_error": "In our tests of r²SCAN, 11 of 136 crystals with a measured structure had an imaginary mode, and in 7 crystals whose lowest mode was at 20i to 73i cm⁻¹, VASP's lay within 9 cm⁻¹ of it."}, "notes": ["Wavevectors q are in the reciprocal axes of the conventional cell.", "The remaining notes are on the crystal's structure and ground state.", "The gap in r²SCAN is typically 20 to 30% too narrow, by our tests."], "caution": "Some of these results are doubtful; see the notes after them.", "structure": {"cell": {"a": 7.384, "b": 9.842, "c": 5, "beta": 100.58}, "sites": [["Sr", "4g", 0, 0.3047, 0], ["As", "4i", 0.2199, 0, 0.4143], ["O", "2c", 0, 0, 0.5], ["O", "4i", 0.367, 0, 0.7099], ["O", "8j", 0.2317, 0.1417, 0.2342]], "relaxed_in": "r²SCAN", "starting_structure": "a calculated one, made by putting other elements into a structure from the Materials Project or the Crystallography Open Database and relaxing it with the learned potential PET-OMat"}, "values": {"conductivity_W_per_m_K": null}, "ground_state": {"method": "r²SCAN", "program": "our DFT code", "energy_above_hull_meV_per_atom": 38, "magnetic_order": "none"}, "notes_on_the_results": {"notes": ["No conductivity was calculated, since the Boltzmann equation needs every phonon to be real.", "There are imaginary modes at 9 of the 9 wavevectors that were calculated. The lowest calculated mode is 86i cm⁻¹ at q = (0, 0, 1/2). It has 79% of its kinetic energy on O and 12% on Sr. O moves furthest. So the crystal would distort at 0 K, unless zero-point motion prevents it. Heat can make such a structure stable, which harmonic phonons can't show."]}, "run_times": {"this_property": ["Our DFT code, r²SCAN single point, 90 runs: from 11 s (11 atoms, 64 k-points) to 25 s (22 atoms, 32 k-points) on 4 vCPUs (AMD EPYC), summing to 30 min.", "Our DFT code, r²SCAN single point, 37 runs (44 atoms, 16 k-points): 14 to 30 s each on 16 vCPUs, summing to 11 min.", "Our DFT code, r²SCAN DFPT permittivity and Born charges with their ground state (11 atoms, 48 k-points, further k-points of its own for the field's response): 13 s on 16 vCPUs (AMD EPYC).", "phonopy, phonon spectrum and thermal properties from given force constants (11 atoms): 4 s on 4 vCPUs (AMD EPYC).", "phonopy, phonon density of states from given force constants (11 atoms): 3 s on 4 vCPUs (AMD EPYC).", "Together these used 4.9 vCPU-hours."]}}